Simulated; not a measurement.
{"formula": "Ca2CuIrO6", "space_group": "P-1", "property": "altermagnetism and spin splitting", "method": {"name": "r²SCAN+U (U = 3 eV on Cu)", "program": "dft", "known_error": "Its classing of a given order agreed with a second analysis for all 137 antiferromagnets in our tests, so it is as sure as the calculated order and structure."}, "notes": ["The values leave out spin–orbit coupling.", "The remaining notes are on the crystal's structure and ground state.", "With spin–orbit coupling a gap in r²SCAN+U is usually too narrow, so it needn't be nearer the real one than the gap without.", "The magnetic orders were compared without spin–orbit coupling, which is strong on Ir, and can change which is lowest.", "r²SCAN+U can choose the wrong magnetic order, or give one to a crystal that really has none.", "Where Cu is beyond divalent, the gap and the moments can be false: r²SCAN with a U gave both to LaCuO₃, whose films are paramagnetic metals (Wang et al., arXiv:2504.07369, 2025).", "With a U, an order of the d orbitals can distort a crystal far more than it really does."], "caution": "The crystal's structure or ground state is in some doubt; see the notes after the results.", "values": {"is_altermagnet": false, "largest_spin_moment_within_a_sphere_μB": 1.07}, "structure": {"cell": {"a": 5.459, "b": 5.732, "c": 7.419, "alpha": 90.16, "beta": 90.24, "gamma": 95.73}, "sites": [["Ca", "2i", 0.0005, 0.5667, 0.7518], ["Ca", "2i", 0.478, 0.9345, 0.2504], ["Cu", "1a", 0, 0, 0], ["Cu", "1h", 0.5, 0.5, 0.5], ["Ir", "1b", 0, 0, 0.5], ["Ir", "1e", 0.5, 0.5, 0], ["O", "2i", 0.1029, 0.9688, 0.7494], ["O", "2i", 0.1599, 0.7263, 0.4456], ["O", "2i", 0.2214, 0.6703, 0.0438], ["O", "2i", 0.3058, 0.1913, 0.4494], ["O", "2i", 0.31, 0.2038, 0.0542], ["O", "2i", 0.4008, 0.459, 0.7501]], "relaxed_in": "r²SCAN+U (U = 3 eV on Cu)", "starting_structure": "a calculated one from the Materials Project"}, "ground_state": {"method": "r²SCAN+U", "program": "dft", "energy_above_hull_meV_per_atom": 0, "magnetic_order": "antiferromagnetic"}, "notes_on_the_results": {"notes": ["In the calculated order, spins are opposed in all of the Cu1–Ir1 pairs at 3.71 Å and in all of the Cu2–Ir2 pairs at 3.71 Å. An element's sites are numbered as they come in the structure. The real crystal's pattern can be another.", "It isn't an altermagnet, since a translation takes one spin's atoms to the other's, which makes the two spins' bands the same at every k-point. None of the orders that were searched is one.", "The remaining notes are on the crystal's structure and ground state.", "The crystal's relaxation began in space group P2_1/c with 20 atoms in the primitive cell, and didn't keep that symmetry.", "The ground state's band edges weren't searched for again with spin–orbit coupling, so its gap with that may be too wide.", "The crystal has moments on Ir, which has no U, and in our tests on such compounds the gap in r²SCAN+U was typically a third of HSE06's."]}}